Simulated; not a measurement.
{"series": "Permittivity and gap: perovskite BaZrO₃ with 1 Al for Zr and 1 M for Zr in 8 formula units, in the lowest arrangement found, stress-free", "what_changes": "M", "about": "These values are gathered from the members' own records, and the series may have further members that aren't given here. A pair of members is compared in the methods that have both. The methods disagree on it if two put it in opposite orders, each by more than any stated margin, and it's otherwise too close to tell if one is within that margin. Signs are counted likewise. A percentage is null where the mean size is within the margin. Agreement between methods doesn't show that they're right.", "quantities": [{"quantity": "1000 over the mean static permittivity", "methods_and_checks": ["DFT in VASP at 0 K, in small ordered cells, from structures that the learned potential PET-MAD proposed. Each functional has its own relaxations. A ferroelectric cell's permittivity is that of one frozen domain. So a dopant or strain that makes it more polar can lower it here, and yet raise it at room temperature, by bringing the Curie point nearer. No such permittivity has a check against measurements. Of the checks against measurements that bear on such cells, r²SCAN+rVV10 passed 2 and missed 1, as the members' records say. It missed the check of changes with doping and alloying. A doped cell is one arrangement in one shape of cell, either of which can decide the sign of a change."], "members": [{"member": "Nb", "note": "Its own record lists a doubt.", "r²SCAN+rVV10": 15.0, "PBEsol": 10.9, "LDA": 13.9}, {"member": "Ta", "note": "Its own record lists a doubt.", "r²SCAN+rVV10": 20.3, "PBEsol": 15.6, "LDA": 17.4}], "agreement": {"margin": 0.4, "all methods": {"on_each_member's_sign": {"agree": 2, "disagree": 0}, "on_each_pair's_order": {"agree": 1, "disagree": 0}}, "PBEsol against r²SCAN+rVV10": {"on_each_member's_sign": {"agree": 2, "disagree": 0}, "on_each_pair's_order": {"agree": 1, "disagree": 0}, "mean_difference": -4.4, "mean_absolute_difference_as_percent_of_the_mean_size": 24.9, "mean_absolute_difference_in_changes_between_members_as_percent_of_their_mean_size": 11.3}, "LDA against r²SCAN+rVV10": {"on_each_member's_sign": {"agree": 2, "disagree": 0}, "on_each_pair's_order": {"agree": 1, "disagree": 0}, "mean_difference": -2.0, "mean_absolute_difference_as_percent_of_the_mean_size": 11.3, "mean_absolute_difference_in_changes_between_members_as_percent_of_their_mean_size": 34.0}}}, {"quantity": "the permittivity between fields of ±1 MV/cm along the most polarisable axis", "methods_and_checks": ["DFT in VASP at 0 K, in small ordered cells, from structures that the learned potential PET-MAD proposed. Each functional has its own relaxations. For such cells it has no check against measurements. A doped cell is one arrangement in one shape of cell, either of which can decide the sign of a change."], "members": [{"member": "Nb", "note": "Its own record lists a doubt.", "r²SCAN+rVV10": 61.0, "PBEsol": 77.7, "LDA": 66.8}, {"member": "Ta", "note": "Its own record lists a doubt.", "r²SCAN+rVV10": 48.3, "PBEsol": 61.7, "LDA": 56.3}], "agreement": {"margin": 1.8, "all methods": {"on_each_member's_sign": {"agree": 2, "disagree": 0}, "on_each_pair's_order": {"agree": 1, "disagree": 0}}, "PBEsol against r²SCAN+rVV10": {"on_each_member's_sign": {"agree": 2, "disagree": 0}, "on_each_pair's_order": {"agree": 1, "disagree": 0}, "mean_difference": 15.1, "mean_absolute_difference_as_percent_of_the_mean_size": 27.5, "mean_absolute_difference_in_changes_between_members_as_percent_of_their_mean_size": 26.0}, "LDA against r²SCAN+rVV10": {"on_each_member's_sign": {"agree": 2, "disagree": 0}, "on_each_pair's_order": {"agree": 1, "disagree": 0}, "mean_difference": 6.9, "mean_absolute_difference_as_percent_of_the_mean_size": 12.6, "mean_absolute_difference_in_changes_between_members_as_percent_of_their_mean_size": 17.3}}}, {"quantity": "the gap, in eV", "methods_and_checks": ["DFT in VASP at 0 K, in small ordered cells, from structures that the learned potential PET-MAD proposed. Each functional has its own relaxations, but for the hybrids and any G₀W₀, which are on the r²SCAN+rVV10 structures. Of the checks against measurements that bear on such cells, HSE06 passed 1 and missed none, as the members' records say. A doped cell is one arrangement in one shape of cell, either of which can decide the sign of a change."], "members": [{"member": "Nb", "note": "Its own record lists a doubt.", "r²SCAN+rVV10": 2.98, "PBEsol": 2.56, "LDA": 2.57, "HSE06": 3.98, "dielectric-dependent hybrid": 4.3}, {"member": "Ta", "note": "Its own record lists a doubt.", "r²SCAN+rVV10": 3.28, "PBEsol": 2.81, "LDA": 2.81, "HSE06": 4.28, "dielectric-dependent hybrid": 4.62}], "agreement": {"margin": 0.02, "all methods": {"on_each_member's_sign": {"agree": 2, "disagree": 0}, "on_each_pair's_order": {"agree": 1, "disagree": 0}}, "PBEsol against r²SCAN+rVV10": {"on_each_member's_sign": {"agree": 2, "disagree": 0}, "on_each_pair's_order": {"agree": 1, "disagree": 0}, "mean_difference": -0.445, "mean_absolute_difference_as_percent_of_the_mean_size": 14.2, "mean_absolute_difference_in_changes_between_members_as_percent_of_their_mean_size": 16.7}, "LDA against r²SCAN+rVV10": {"on_each_member's_sign": {"agree": 2, "disagree": 0}, "on_each_pair's_order": {"agree": 1, "disagree": 0}, "mean_difference": -0.44, "mean_absolute_difference_as_percent_of_the_mean_size": 14.1, "mean_absolute_difference_in_changes_between_members_as_percent_of_their_mean_size": 20.0}, "HSE06 against r²SCAN+rVV10": {"on_each_member's_sign": {"agree": 2, "disagree": 0}, "on_each_pair's_order": {"agree": 1, "disagree": 0}, "mean_difference": 1.0, "mean_absolute_difference_as_percent_of_the_mean_size": 31.9, "mean_absolute_difference_in_changes_between_members_as_percent_of_their_mean_size": 0.0}, "dielectric-dependent hybrid against r²SCAN+rVV10": {"on_each_member's_sign": {"agree": 2, "disagree": 0}, "on_each_pair's_order": {"agree": 1, "disagree": 0}, "mean_difference": 1.33, "mean_absolute_difference_as_percent_of_the_mean_size": 42.5, "mean_absolute_difference_in_changes_between_members_as_percent_of_their_mean_size": 6.7}}}]}